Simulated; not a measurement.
{"formula": "VCr2Si", "space_group": "P4_2/mmc", "property": "a calculation that gave no result", "of": {"calculation": "the spins' linear response", "settings": {"transition": "Néel", "functional": "r2SCAN"}}, "method": {"name": "the spins' linear response, for the crystal as relaxed in r²SCAN", "program": "dft"}, "notes": ["The remaining notes are on the crystal's structure and ground state.", "r²SCAN puts the magnetic metals Cr, Fe and Co too low in energy beside many of their compounds, so one that has been made can seem unstable, most of all where that element is among its competing phases."], "caution": "The crystal's structure or ground state is in some doubt; see the notes after the results.", "structure": {"cell": {"a": 4.551, "c": 4.529}, "sites": [["V", "2e", 0, 0, 0.25], ["Cr", "4k", 0.2524, 0.5, 0.5], ["Si", "2c", 0, 0.5, 0]], "relaxed_in": "r²SCAN", "starting_structure": "a calculated one from the Open Quantum Materials Database"}, "ground_state": {"method": "r²SCAN", "program": "dft", "energy_above_hull_meV_per_atom": 35, "magnetic_order": "antiferromagnetic", "kind_of_order_is_decided_in_this_method": false}, "notes_on_the_results": {"notes": ["The calculation in r²SCAN gave no ordering temperature. In this calculation the moments die, so there is nothing to couple.", "The remaining notes are on the crystal's structure and ground state.", "The crystal lies 35 meV per atom above another structure of this formula, one built by analogy with a form of Mn₂VSi, in space group Fm-3m.", "The magnetic order is undecided, since the lowest states are too close to rank with confidence. DFT often gives a metal weak moments that the real one lacks, so this one's may not be real."]}, "run_times": {"this_calculation": ["r²SCAN single point (8 atoms, 144 k-points, spin-polarised, light settings): 15 s on 4 vCPUs (AMD EPYC)."]}}